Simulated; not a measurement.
{"formula": "Ba3SrMo2O9", "space_group": "P-3m1", "property": "effective masses", "method": {"name": "r²SCAN+U without spin–orbit coupling or phonons, as the bare bands' conductivity masses, averaged over each edge's carriers at 300 K", "program": "The DFT code and BoltzTraP2 26.3.1"}, "notes": ["A carrier's mass is the harmonic mean over directions.", "The distance to the next band is the least at one k-point, among the states within 0.1 eV of the edge.", "The moments are held in their order, which a real crystal may have lost at 300 K. Another order, even of nearly the same energy, can halve or double a heavy mass.", "Values are capped at 50 mₑ. A heavier mass is only rough, and the interpolation's noise can make it far too light.", "These masses can depend strongly on the U, and with the same U two codes differed by a quarter in one of our tests. Real carriers in such a crystal may hop as small polarons, which are left out.", "The remaining notes are on the crystal's structure and ground state.", "The gap in r²SCAN+U may be too narrow, but a U on Mo or W can also open a gap in a crystal that is really a metal.", "r²SCAN+U can choose the wrong magnetic order, or give one to a crystal that really has none.", "A U can give moments to a compound with one d electron that really has none, as it does the metal SrVO₃, and VO₂, whose ions really pair."], "caution": "Some of these results are doubtful; see the notes after them.", "structure": {"cell": {"a": 5.96, "c": 7.452}, "sites": [["Ba", "1a", 0, 0, 0], ["Ba", "2d", "1/3", "2/3", 0.3006], ["Sr", "1b", 0, 0, 0.5], ["Mo", "2d", "1/3", "2/3", 0.8373], ["O", "3e", 0.5, 0, 0], ["O", "6i", 0.1787, 0.8213, 0.7034]], "relaxed_in": "r²SCAN+U (U = 2.7 eV on Mo)", "starting_structure": "a calculated one from the Alexandria database"}, "values": {"electron_mass_mₑ": 1.3, "electron_masses_by_direction_mₑ": {"in the ab plane": 1.3, "along c": 1.3}, "electron_density_of_states_mass_mₑ": 2.1, "effective_density_of_conduction_states_at_300_K_per_cm3": 7.4e+19, "distance_to_the_next_conduction_band_of_its_spin_eV": 0.0, "hole_mass_mₑ": 5.8, "hole_masses_by_direction_mₑ": {"in the ab plane": 4.0, "along c": "over 50"}, "hole_density_of_states_mass_mₑ": 12, "effective_density_of_valence_states_at_300_K_per_cm3": 1e+21, "distance_to_the_next_valence_band_of_its_spin_eV": 0.0}, "ground_state": {"method": "r²SCAN+U", "program": "dft", "energy_above_hull_meV_per_atom": 35, "magnetic_order": "antiferromagnetic"}, "notes_on_the_results": {"notes": ["Two bands of one spin meet at the conduction bottom.", "Holes: 3.98 mₑ in the ab plane and 98 along c, with a harmonic mean of 5.85. Their density-of-states mass, with all bands and valleys, is 12.0 mₑ. At the edge's own wavevector, the next band of its spin lies 0.06 eV lower. Among the states within 0.1 eV of the edge, that vertical distance falls to zero.", "The magnetic cell is twice as large as the crystal's primitive cell. That folds the bands, so the next band can be the same one, brought from another wavevector.", "The remaining notes are on the crystal's structure and ground state.", "Started from a learned potential's guess instead, DFT relaxes the crystal into another form, with space group C2 and 15.29 Å³ per atom, which is 13 meV per atom lower, and which the energy above the hull doesn't count."], "on_the_method": {"known_error": "We have no test on magnets or on bands as narrow as its holes', whose masses depend strongly on the functional and the U, and whose real carriers often hop as small polarons."}}, "run_times": {"this_property": ["r²SCAN+U single point with band energies, 7 runs (30 atoms, 144 k-points, spin-polarised): from 18 s (bands at 1 k-point) to 2.4 min (bands at 320 k-points) on 16 vCPUs (AMD EPYC), summing to 8.7 min.", "BoltzTraP2, band interpolation and Boltzmann transport (30 atoms, 12 bands, 364 irreducible k-points): 11 s on 4 vCPUs (AMD EPYC).", "Together these used 2.3 vCPU-hours."]}}